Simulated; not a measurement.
{"material": "amorphous Ga₀.₈Nb₀.₂O₁.₇ on 4H-SiC", "family": "amorphous insulators on GaN and silicon carbide", "design": {"channel": "4H-SiC", "host": "Ga", "guest": "Nb", "share": 0.2, "nitrogen": 0}, "what": "one periodic stack of amorphous Ga₀.₈Nb₀.₂O₁.₇ and 4H-SiC(0001), with two interfaces", "formula": "Ga32Nb8C120H24O80Si120", "method": "Quenched from the melt with the learned potential PET-MAD, and partly relaxed in r²SCAN with the channel's inner planes held. The barriers use this stack's line-up, HSE06 edges for the channel, and dielectric-dependent PBE0 edges for the vibrating glass. The channel is two mirrored halves, whose backs are capped with hydrogen and face each other across a gap.", "check_against_measurements": {"summary": "Barriers for holes were compared with 18 photoemission values from three groups, mostly of simple oxides on GaN. A change of insulator within one group's values was 0.63 eV off, against 1.03 eV for predicting no change, but among the metal oxides alone it was hardly better than predicting no change. Barriers for electrons failed the same check (1.6 eV off, no better than no change), and oxynitrides, the interface's own dipole and the other properties are unchecked.", "properties": {"barrier for holes": {"bar": "missed, with an error in a change of 0.63 eV, where 0.5 was allowed and predicting no change gives 1.03", "least_change_taken_as_resolved": "0.65 eV"}}, "failed": {"barrier for electrons": "an error in a change of 1.63 eV, against a bar of 0.50 and 1.60 for predicting no change"}}, "known_limit": "Against 12 measured cases on GaN and SiC, ten of this method's conduction edges were within about 0.8 eV, as often high as low. MgO's was about 3 eV too low, and that of an oxide of Al and Ti 1.5 eV too high. So a change in the barrier for electrons between insulators was no better than predicting none.", "caveats": ["By our own rule, a cell is partly crystallised if its cations' strongest Bragg peak is over half a perfect crystal's. Glassy ones have 0.15 to 0.4 of it, and some lie between.", "The hybrid's gaps of these glasses can miss those of real films by about 2 eV either way. Silica's is 9.9 eV against a measured 8.9 (Afanas'ev and Stesmans, 2000), and MgO's barriers on GaN are 2.3 eV for holes and 0.1 for electrons, against a measured 1.2 and 2.8 (Supardan and colleagues, 2019)."], "quench_ps": 14.1, "partly_crystallised": false, "strongest_bragg_peak_of_the_cations": 0.267, "barriers_ev": {"electrons": -0.103, "holes": 2.372}, "r2scan_gap_at_one_k_point_ev": 2.038, "largest_force_left_ev_angstrom": 0.242, "structure_from_learned_potential": {"lattice_angstrom": [[9.228, 5.328, 0.0], [-9.228, 5.328, 0.0], [0.0, 0.0, 45.242]], "sites_fractional": [["Si", 0.0011, 0.504, 0.606], ["Si", 0.1691, 0.8356, 0.6049], ["Si", 0.0049, 0.007, 0.6056], ["Si", 0.1714, 0.336, 0.6067], ["Si", 0.3374, 0.6731, 0.6051], ["Si", 0.3338, 0.1661, 0.6057], ["Si", 0.5017, 0.503, 0.6055], ["Si", 0.6744, 0.8369, 0.6067], ["Si", 0.5002, 0.0028, 0.6063], ["Si", 0.6687, 0.3369, 0.6054], ["Si", 0.8328, 0.6668, 0.605], ["Si", 0.8399, 0.1739, 0.6065], ["C", 0.1679, 0.6687, 0.5917], ["C", 0.3346, 0.0013, 0.5912], ["C", 0.1708, 0.1706, 0.5915], ["C", 0.3353, 0.5036, 0.5925], ["C", 0.5061, 0.8386, 0.5924], ["C", 0.5006, 0.3341, 0.5921], ["C", 0.6681, 0.6679, 0.5914], ["C", 0.8381, 0.0062, 0.5922], ["C", 0.6693, 0.1692, 0.593], ["C", 0.8347, 0.5016, 0.5912], ["C", 0.001, 0.836, 0.5924], ["C", 0.0056, 0.339, 0.5924], ["Si", 0.1666, 0.6667, 0.55], ["Si", 0.3334, 0.0001, 0.5499], ["Si", 0.1672, 0.1673, 0.5501], ["Si", 0.3334, 0.5004, 0.5504], ["Si", 0.5014, 0.8345, 0.5505], ["Si", 0.5, 0.3333, 0.5502], ["Si", 0.6667, 0.6668, 0.55], ["Si", 0.8341, 0.0013, 0.5504], ["Si", 0.667, 0.1668, 0.5506], ["Si", 0.8333, 0.5, 0.5499], ["Si", 1.0, 0.8339, 0.5503], ["Si", 0.0011, 0.3343, 0.5505], ["C", 0.1667, 0.5, 0.5363], ["C", 0.3333, 0.8333, 0.5363], ["C", 0.1667, 1.0, 0.5363], ["C", 0.3333, 0.3333, 0.5363], ["C", 0.5, 0.6667, 0.5363], ["C", 0.5, 0.1667, 0.5363], ["C", 0.6667, 0.5, 0.5363], ["C", 0.8333, 0.8333, 0.5363], ["C", 0.6667, 1.0, 0.5363], ["C", 0.8333, 0.3333, 0.5363], ["C", 0.0, 0.6667, 0.5363], ["C", 0.0, 0.1667, 0.5363], ["Si", 0.1667, 0.5, 0.4944], ["Si", 0.3333, 0.8333, 0.4944], ["Si", 0.1667, 1.0, 0.4944], ["Si", 0.3333, 0.3333, 0.4944], ["Si", 0.5, 0.6667, 0.4944], ["Si", 0.5, 0.1667, 0.4944], ["Si", 0.6667, 0.5, 0.4944], ["Si", 0.8333, 0.8333, 0.4944], ["Si", 0.6667, 1.0, 0.4944], ["Si", 0.8333, 0.3333, 0.4944], ["Si", 0.0, 0.6667, 0.4944], ["Si", 0.0, 0.1667, 0.4944], ["C", 0.1667, 0.6667, 0.4805], ["C", 0.3333, 0.0, 0.4805], ["C", 0.1667, 0.1667, 0.4805], ["C", 0.3333, 0.5, 0.4805], ["C", 0.5, 0.8333, 0.4805], ["C", 0.5, 0.3333, 0.4805], ["C", 0.6667, 0.6667, 0.4805], ["C", 0.8333, 0.0, 0.4805], ["C", 0.6667, 0.1667, 0.4805], ["C", 0.8333, 0.5, 0.4805], ["C", 0.0, 0.8333, 0.4805], ["C", 0.0, 0.3333, 0.4805], ["Si", 0.1667, 0.6667, 0.4388], ["Si", 0.3333, 0.0, 0.4388], ["Si", 0.1667, 0.1667, 0.4388], ["Si", 0.3333, 0.5, 0.4388], ["Si", 0.5, 0.8333, 0.4388], ["Si", 0.5, 0.3333, 0.4388], ["Si", 0.6667, 0.6667, 0.4388], ["Si", 0.8333, 0.0, 0.4388], ["Si", 0.6667, 0.1667, 0.4388], ["Si", 0.8333, 0.5, 0.4388], ["Si", 0.0, 0.8333, 0.4388], ["Si", 0.0, 0.3333, 0.4388], ["C", 1.0, 0.5, 0.425], ["C", 0.1667, 0.8333, 0.425], ["C", 0.0, 0.0, 0.425], ["C", 0.1667, 0.3333, 0.425], ["C", 0.3333, 0.6667, 0.425], ["C", 0.3333, 0.1667, 0.425], ["C", 0.5, 0.5, 0.425], ["C", 0.6667, 0.8333, 0.425], ["C", 0.5, 1.0, 0.425], ["C", 0.6667, 0.3333, 0.425], ["C", 0.8333, 0.6667, 0.425], ["C", 0.8333, 0.1667, 0.425], ["Si", 1.0, 0.5, 0.3831], ["Si", 0.1667, 0.8333, 0.3831], ["Si", 0.0, 0.0, 0.3831], ["Si", 0.1667, 0.3333, 0.3831], ["Si", 0.3333, 0.6667, 0.3831], ["Si", 0.3333, 0.1667, 0.3831], ["Si", 0.5, 0.5, 0.3831], ["Si", 0.6667, 0.8333, 0.3831], ["Si", 0.5, 1.0, 0.3831], ["Si", 0.6667, 0.3333, 0.3831], ["Si", 0.8333, 0.6667, 0.3831], ["Si", 0.8333, 0.1667, 0.3831], ["C", 0.1667, 0.6667, 0.3692], ["C", 0.3333, 0.0, 0.3692], ["C", 0.1667, 0.1667, 0.3692], ["C", 0.3333, 0.5, 0.3692], ["C", 0.5, 0.8333, 0.3692], ["C", 0.5, 0.3333, 0.3692], ["C", 0.6667, 0.6667, 0.3692], ["C", 0.8333, 0.0, 0.3692], ["C", 0.6667, 0.1667, 0.3692], ["C", 0.8333, 0.5, 0.3692], ["C", 0.0, 0.8333, 0.3692], ["C", 0.0, 0.3333, 0.3692], ["H", 0.1667, 0.6667, 0.3455], ["H", 0.3333, 0.0, 0.3455], ["H", 0.1667, 0.1667, 0.3455], ["H", 0.3333, 0.5, 0.3455], ["H", 0.5, 0.8333, 0.3455], ["H", 0.5, 0.3333, 0.3455], ["H", 0.6667, 0.6667, 0.3455], ["H", 0.8333, 0.0, 0.3455], ["H", 0.6667, 0.1667, 0.3455], ["H", 0.8333, 0.5, 0.3455], ["H", 0.0, 0.8333, 0.3455], ["H", 0.0, 0.3333, 0.3455], ["Si", 0.0011, 0.5063, 0.9995], ["Si", 0.1709, 0.8385, 0.9991], ["Si", 0.9954, 0.001, 0.9999], ["Si", 0.1629, 0.3336, 0.9998], ["Si", 0.3299, 0.6659, 0.0024], ["Si", 0.3301, 0.1679, 0.9995], ["Si", 0.4985, 0.5052, 0.0009], ["Si", 0.6641, 0.8366, 0.999], ["Si", 0.5005, 0.0059, 0.9992], ["Si", 0.662, 0.3403, 0.9976], ["Si", 0.8323, 0.6662, 0.9968], ["Si", 0.8325, 0.1707, 0.9991], ["C", 0.1658, 0.6701, 0.0145], ["C", 0.3339, 0.0039, 0.0139], ["C", 0.163, 0.1672, 0.0137], ["C", 0.3301, 0.4989, 0.0144], ["C", 0.498, 0.8359, 0.0137], ["C", 0.4973, 0.3366, 0.0134], ["C", 0.6688, 0.6705, 0.013], ["C", 0.83, 0.0022, 0.0136], ["C", 0.6669, 0.1739, 0.0124], ["C", 0.8316, 0.502, 0.0125], ["C", 0.9988, 0.834, 0.0117], ["C", 0.9992, 0.3377, 0.0134], ["Si", 0.1663, 0.6674, 0.0559], ["Si", 0.3335, 0.0005, 0.0554], ["Si", 0.1659, 0.1666, 0.0555], ["Si", 0.3326, 0.4992, 0.056], ["Si", 0.5, 0.8342, 0.0555], ["Si", 0.4999, 0.3337, 0.0553], ["Si", 0.6679, 0.6676, 0.0551], ["Si", 0.8326, 0.0002, 0.0553], ["Si", 0.6669, 0.1686, 0.0548], ["Si", 0.8327, 0.5001, 0.0548], ["Si", 0.9994, 0.833, 0.0546], ["Si", 0.9998, 0.3341, 0.0553], ["C", 0.1667, 0.5, 0.0694], ["C", 0.3333, 0.8333, 0.0694], ["C", 0.1667, 1.0, 0.0694], ["C", 0.3333, 0.3333, 0.0694], ["C", 0.5, 0.6667, 0.0694], ["C", 0.5, 0.1667, 0.0694], ["C", 0.6667, 0.5, 0.0694], ["C", 0.8333, 0.8333, 0.0694], ["C", 0.6667, 1.0, 0.0694], ["C", 0.8333, 0.3333, 0.0694], ["C", 0.0, 0.6667, 0.0694], ["C", 0.0, 0.1667, 0.0694], ["Si", 0.1667, 0.5, 0.1113], ["Si", 0.3333, 0.8333, 0.1113], ["Si", 0.1667, 1.0, 0.1113], ["Si", 0.3333, 0.3333, 0.1113], ["Si", 0.5, 0.6667, 0.1113], ["Si", 0.5, 0.1667, 0.1113], ["Si", 0.6667, 0.5, 0.1113], ["Si", 0.8333, 0.8333, 0.1113], ["Si", 0.6667, 1.0, 0.1113], ["Si", 0.8333, 0.3333, 0.1113], ["Si", 0.0, 0.6667, 0.1113], ["Si", 0.0, 0.1667, 0.1113], ["C", 0.1667, 0.6667, 0.1252], ["C", 0.3333, 0.0, 0.1252], ["C", 0.1667, 0.1667, 0.1252], ["C", 0.3333, 0.5, 0.1252], ["C", 0.5, 0.8333, 0.1252], ["C", 0.5, 0.3333, 0.1252], ["C", 0.6667, 0.6667, 0.1252], ["C", 0.8333, 0.0, 0.1252], ["C", 0.6667, 0.1667, 0.1252], ["C", 0.8333, 0.5, 0.1252], ["C", 0.0, 0.8333, 0.1252], ["C", 0.0, 0.3333, 0.1252], ["Si", 0.1667, 0.6667, 0.167], ["Si", 0.3333, 0.0, 0.167], ["Si", 0.1667, 0.1667, 0.167], ["Si", 0.3333, 0.5, 0.167], ["Si", 0.5, 0.8333, 0.167], ["Si", 0.5, 0.3333, 0.167], ["Si", 0.6667, 0.6667, 0.167], ["Si", 0.8333, 0.0, 0.167], ["Si", 0.6667, 0.1667, 0.167], ["Si", 0.8333, 0.5, 0.167], ["Si", 0.0, 0.8333, 0.167], ["Si", 0.0, 0.3333, 0.167], ["C", 1.0, 0.5, 0.1808], ["C", 0.1667, 0.8333, 0.1808], ["C", 0.0, 0.0, 0.1808], ["C", 0.1667, 0.3333, 0.1808], ["C", 0.3333, 0.6667, 0.1808], ["C", 0.3333, 0.1667, 0.1808], ["C", 0.5, 0.5, 0.1808], ["C", 0.6667, 0.8333, 0.1808], ["C", 0.5, 1.0, 0.1808], ["C", 0.6667, 0.3333, 0.1808], ["C", 0.8333, 0.6667, 0.1808], ["C", 0.8333, 0.1667, 0.1808], ["Si", 1.0, 0.5, 0.2226], ["Si", 0.1667, 0.8333, 0.2226], ["Si", 0.0, 0.0, 0.2226], ["Si", 0.1667, 0.3333, 0.2226], ["Si", 0.3333, 0.6667, 0.2226], ["Si", 0.3333, 0.1667, 0.2226], ["Si", 0.5, 0.5, 0.2226], ["Si", 0.6667, 0.8333, 0.2226], ["Si", 0.5, 1.0, 0.2226], ["Si", 0.6667, 0.3333, 0.2226], ["Si", 0.8333, 0.6667, 0.2226], ["Si", 0.8333, 0.1667, 0.2226], ["C", 0.1667, 0.6667, 0.2366], ["C", 0.3333, 0.0, 0.2366], ["C", 0.1667, 0.1667, 0.2366], ["C", 0.3333, 0.5, 0.2366], ["C", 0.5, 0.8333, 0.2366], ["C", 0.5, 0.3333, 0.2366], ["C", 0.6667, 0.6667, 0.2366], ["C", 0.8333, 0.0, 0.2366], ["C", 0.6667, 0.1667, 0.2366], ["C", 0.8333, 0.5, 0.2366], ["C", 0.0, 0.8333, 0.2366], ["C", 0.0, 0.3333, 0.2366], ["H", 0.1667, 0.6667, 0.2602], ["H", 0.3333, 0.0, 0.2602], ["H", 0.1667, 0.1667, 0.2602], ["H", 0.3333, 0.5, 0.2602], ["H", 0.5, 0.8333, 0.2602], ["H", 0.5, 0.3333, 0.2602], ["H", 0.6667, 0.6667, 0.2602], ["H", 0.8333, 0.0, 0.2602], ["H", 0.6667, 0.1667, 0.2602], ["H", 0.8333, 0.5, 0.2602], ["H", 0.0, 0.8333, 0.2602], ["H", 0.0, 0.3333, 0.2602], ["Ga", 0.8842, 0.3651, 0.7678], ["Ga", 0.0081, 0.6804, 0.6671], ["Ga", 0.1102, 0.6032, 0.8752], ["O", 0.3278, 0.1683, 0.9643], ["O", 0.9866, 0.01, 0.9632], ["Ga", 0.3442, 0.3861, 0.6724], ["Nb", 0.2215, 0.187, 0.8292], ["O", 0.7442, 0.5504, 0.9045], ["Ga", 0.1656, 0.0164, 0.6689], ["O", 0.9704, 0.4255, 0.8612], ["O", 0.3453, 0.1732, 0.7439], ["O", 0.3251, 0.0042, 0.6888], ["O", 0.4532, 0.6032, 0.7984], ["O", 0.2943, 0.6321, 0.8659], ["Nb", 0.805, 0.2503, 0.8862], ["O", 0.0181, 0.5313, 0.9633], ["O", 0.172, 0.691, 0.6897], ["O", 0.694, 0.8369, 0.6416], ["O", 0.7372, 0.0278, 0.7391], ["O", 0.6049, 0.9393, 0.794], ["O", 0.5136, 0.0201, 0.9639], ["Nb", 0.6847, 0.5025, 0.8536], ["O", 0.6115, 0.0973, 0.8962], ["O", 0.5502, 0.8001, 0.846], ["O", 0.9983, 0.3381, 0.6919], ["O", 0.0012, 0.5091, 0.7392], ["O", 0.3289, 0.1544, 0.6422], ["O", 0.4986, 0.5248, 0.9645], ["O", 0.8545, 0.6782, 0.8493], ["O", 0.172, 0.1812, 0.6917], ["O", 0.7318, 0.3885, 0.7541], ["Ga", 0.1611, 0.4869, 0.7151], ["Ga", 0.6594, 0.5084, 0.6664], ["O", 0.9882, 0.5112, 0.6424], ["Nb", 0.1502, 0.679, 0.7751], ["O", 0.3213, 0.5159, 0.6938], ["Ga", 0.5514, 0.8987, 0.7544], ["Ga", 0.6198, 0.0873, 0.8183], ["O", 0.7878, 0.1845, 0.8403], ["Ga", 0.8608, 0.0425, 0.7694], ["O", 0.1469, 0.8353, 0.7495], ["Ga", 0.3101, 0.994, 0.7332], ["O", 0.526, 0.6257, 0.9117], ["O", 0.4971, 0.3447, 0.6845], ["Ga", 0.4668, 0.1358, 0.8727], ["O", 0.3398, 0.1988, 0.8591], ["Ga", 0.9661, 0.8444, 0.7669], ["O", 0.5738, 0.1909, 0.7918], ["O", 0.8376, 0.5129, 0.6877], ["O", 0.3523, 0.2742, 0.7977], ["Ga", 0.8238, 0.8444, 0.6704], ["O", 0.2104, 0.3761, 0.746], ["O", 0.1704, 0.833, 0.6415], ["Ga", 0.5016, 0.1781, 0.6697], ["Ga", 0.611, 0.7738, 0.8079], ["Ga", 0.3598, 0.8036, 0.8418], ["O", 0.0764, 0.6514, 0.912], ["Ga", 0.0311, 0.7974, 0.8323], ["O", 0.654, 0.8358, 0.9631], ["Ga", 0.4773, 0.9934, 0.9257], ["O", 0.6487, 0.3662, 0.9612], ["O", 0.5316, 0.4778, 0.7506], ["O", 0.1626, 0.7684, 0.8525], ["O", 0.5299, 0.526, 0.8573], ["O", 0.8414, 0.3782, 0.9151], ["Ga", 0.474, 0.6494, 0.8741], ["Ga", 0.2964, 0.1563, 0.9254], ["Ga", 0.9005, 0.5561, 0.9344], ["O", 0.4578, 0.3306, 0.9125], ["O", 0.5008, 0.4995, 0.6417], ["Ga", 0.9739, 0.3285, 0.8251], ["O", 0.3207, 0.6481, 0.9658], ["Nb", 0.0041, 0.1646, 0.9397], ["O", 0.6848, 0.6677, 0.69], ["O", 0.676, 0.193, 0.6871], ["O", 0.6699, 0.3418, 0.6421], ["Ga", 0.4919, 0.7153, 0.9426], ["O", 0.0196, 0.4878, 0.7973], ["O", 0.8535, 0.021, 0.6866], ["O", 0.1474, 0.3203, 0.963], ["O", 0.3514, 0.0398, 0.9062], ["O", 0.999, 0.7313, 0.7937], ["O", 0.8241, 0.6482, 0.9598], ["O", 0.4673, 0.9849, 0.7383], ["O", 0.0172, 0.0222, 0.6419], ["Nb", 0.3498, 0.8226, 0.6711], ["O", 0.4569, 0.008, 0.8427], ["Ga", 0.3848, 0.5449, 0.7613], ["O", 0.8384, 0.6996, 0.74], ["Ga", 0.6969, 0.0383, 0.6995], ["O", 0.1349, 0.1524, 0.9133], ["O", 0.0275, 0.0412, 0.7548], ["Ga", 0.8498, 0.5399, 0.7283], ["O", 0.6462, 0.3125, 0.8645], ["O", 0.0953, 0.9901, 0.8239], ["O", 0.1859, 0.8398, 0.9632], ["O", 0.1779, 0.3271, 0.6431], ["O", 0.65, 0.4601, 0.8108], ["Ga", 0.2102, 0.7071, 0.9427], ["Ga", 0.6488, 0.6528, 0.7299], ["O", 0.8617, 0.1999, 0.6425], ["Nb", 0.5402, 0.3372, 0.7796], ["O", 0.8281, 0.6575, 0.6415], ["Ga", 0.0121, 0.1913, 0.6697], ["O", 0.9994, 0.844, 0.6826], ["O", 0.8504, 0.1724, 0.9633], ["O", 0.2634, 0.6338, 0.7492], ["O", 0.2921, 0.7689, 0.8019], ["O", 0.5171, 0.8722, 0.6903], ["O", 0.9013, 0.1634, 0.9033], ["O", 0.3422, 0.6962, 0.6409], ["O", 0.1162, 0.2821, 0.8317], ["O", 0.4814, 0.0054, 0.6426], ["Ga", 0.1929, 0.2006, 0.7358], ["O", 0.3942, 0.7965, 0.9202], ["Ga", 0.8502, 0.3461, 0.669], ["Nb", 0.5971, 0.4779, 0.9331], ["O", 0.8028, 0.8619, 0.7876], ["O", 0.5394, 0.7263, 0.7437], ["O", 0.8946, 0.217, 0.7852]]}, "structure_after_r2scan": {"lattice_angstrom": [[9.228, 5.328, 0.0], [-9.228, 5.328, 0.0], [0.0, 0.0, 45.242]], "sites_fractional": [["Si", 0.9997, 0.5007, 0.6063], ["Si", 0.168, 0.8332, 0.6049], ["Si", 0.0028, 0.0033, 0.6053], ["Si", 0.1695, 0.3324, 0.6068], ["Si", 0.3364, 0.6695, 0.6052], ["Si", 0.3326, 0.1633, 0.6055], ["Si", 0.4995, 0.4993, 0.6058], ["Si", 0.6724, 0.8336, 0.6071], ["Si", 0.499, 0.9995, 0.6062], ["Si", 0.667, 0.3336, 0.6053], ["Si", 0.8312, 0.6637, 0.6051], ["Si", 0.8381, 0.1702, 0.6066], ["C", 0.1669, 0.6661, 0.592], ["C", 0.3338, 0.9989, 0.5913], ["C", 0.1691, 0.1675, 0.5916], ["C", 0.3336, 0.5005, 0.5927], ["C", 0.5046, 0.8355, 0.5926], ["C", 0.4994, 0.3318, 0.5921], ["C", 0.6663, 0.6651, 0.5918], ["C", 0.8359, 0.0028, 0.5924], ["C", 0.668, 0.1665, 0.5931], ["C", 0.8336, 0.499, 0.5915], ["C", 0.9996, 0.8331, 0.5925], ["C", 0.0038, 0.3359, 0.5927], ["Si", 0.1664, 0.6662, 0.5501], ["Si", 0.3333, 0.9997, 0.5499], ["Si", 0.1671, 0.1669, 0.55], ["Si", 0.3331, 0.4998, 0.5504], ["Si", 0.5013, 0.8341, 0.5505], ["Si", 0.4997, 0.3329, 0.5502], ["Si", 0.6663, 0.6662, 0.5502], ["Si", 0.8337, 0.0007, 0.5505], ["Si", 0.6669, 0.1662, 0.5505], ["Si", 0.8331, 0.4996, 0.55], ["Si", 0.9997, 0.8333, 0.5502], ["Si", 0.001, 0.3339, 0.5505], ["C", 0.1667, 0.5, 0.5363], ["C", 0.3333, 0.8333, 0.5363], ["C", 0.1667, 1.0, 0.5363], ["C", 0.3333, 0.3333, 0.5363], ["C", 0.5, 0.6667, 0.5363], ["C", 0.5, 0.1667, 0.5363], ["C", 0.6667, 0.5, 0.5363], ["C", 0.8333, 0.8333, 0.5363], ["C", 0.6667, 1.0, 0.5363], ["C", 0.8333, 0.3333, 0.5363], ["C", 0.0, 0.6667, 0.5363], ["C", 0.0, 0.1667, 0.5363], ["Si", 0.1667, 0.5, 0.4944], ["Si", 0.3333, 0.8333, 0.4944], ["Si", 0.1667, 1.0, 0.4944], ["Si", 0.3333, 0.3333, 0.4944], ["Si", 0.5, 0.6667, 0.4944], ["Si", 0.5, 0.1667, 0.4944], ["Si", 0.6667, 0.5, 0.4944], ["Si", 0.8333, 0.8333, 0.4944], ["Si", 0.6667, 1.0, 0.4944], ["Si", 0.8333, 0.3333, 0.4944], ["Si", 0.0, 0.6667, 0.4944], ["Si", 0.0, 0.1667, 0.4944], ["C", 0.1667, 0.6667, 0.4805], ["C", 0.3333, 0.0, 0.4805], ["C", 0.1667, 0.1667, 0.4805], ["C", 0.3333, 0.5, 0.4805], ["C", 0.5, 0.8333, 0.4805], ["C", 0.5, 0.3333, 0.4805], ["C", 0.6667, 0.6667, 0.4805], ["C", 0.8333, 0.0, 0.4805], ["C", 0.6667, 0.1667, 0.4805], ["C", 0.8333, 0.5, 0.4805], ["C", 0.0, 0.8333, 0.4805], ["C", 0.0, 0.3333, 0.4805], ["Si", 0.1667, 0.6667, 0.4388], ["Si", 0.3333, 0.0, 0.4388], ["Si", 0.1667, 0.1667, 0.4388], ["Si", 0.3333, 0.5, 0.4388], ["Si", 0.5, 0.8333, 0.4388], ["Si", 0.5, 0.3333, 0.4388], ["Si", 0.6667, 0.6667, 0.4388], ["Si", 0.8333, 0.0, 0.4388], ["Si", 0.6667, 0.1667, 0.4388], ["Si", 0.8333, 0.5, 0.4388], ["Si", 0.0, 0.8333, 0.4388], ["Si", 0.0, 0.3333, 0.4388], ["C", 1.0, 0.5, 0.425], ["C", 0.1667, 0.8333, 0.425], ["C", 0.0, 0.0, 0.425], ["C", 0.1667, 0.3333, 0.425], ["C", 0.3333, 0.6667, 0.425], ["C", 0.3333, 0.1667, 0.425], ["C", 0.5, 0.5, 0.425], ["C", 0.6667, 0.8333, 0.425], ["C", 0.5, 1.0, 0.425], ["C", 0.6667, 0.3333, 0.425], ["C", 0.8333, 0.6667, 0.425], ["C", 0.8333, 0.1667, 0.425], ["Si", 1.0, 0.5, 0.3831], ["Si", 0.1667, 0.8333, 0.3831], ["Si", 0.0, 0.0, 0.3831], ["Si", 0.1667, 0.3333, 0.3831], ["Si", 0.3333, 0.6667, 0.3831], ["Si", 0.3333, 0.1667, 0.3831], ["Si", 0.5, 0.5, 0.3831], ["Si", 0.6667, 0.8333, 0.3831], ["Si", 0.5, 1.0, 0.3831], ["Si", 0.6667, 0.3333, 0.3831], ["Si", 0.8333, 0.6667, 0.3831], ["Si", 0.8333, 0.1667, 0.3831], ["C", 0.1667, 0.6667, 0.3692], ["C", 0.3333, 0.0, 0.3692], ["C", 0.1667, 0.1667, 0.3692], ["C", 0.3333, 0.5, 0.3692], ["C", 0.5, 0.8333, 0.3692], ["C", 0.5, 0.3333, 0.3692], ["C", 0.6667, 0.6667, 0.3692], ["C", 0.8333, 0.0, 0.3692], ["C", 0.6667, 0.1667, 0.3692], ["C", 0.8333, 0.5, 0.3692], ["C", 0.0, 0.8333, 0.3692], ["C", 0.0, 0.3333, 0.3692], ["H", 0.1667, 0.6667, 0.3455], ["H", 0.3333, 0.0, 0.3455], ["H", 0.1667, 0.1667, 0.3455], ["H", 0.3333, 0.5, 0.3455], ["H", 0.5, 0.8333, 0.3455], ["H", 0.5, 0.3333, 0.3455], ["H", 0.6667, 0.6667, 0.3455], ["H", 0.8333, 0.0, 0.3455], ["H", 0.6667, 0.1667, 0.3455], ["H", 0.8333, 0.5, 0.3455], ["H", 0.0, 0.8333, 0.3455], ["H", 0.0, 0.3333, 0.3455], ["Si", 0.0006, 0.5024, 0.0], ["Si", 0.1705, 0.8348, 0.9991], ["Si", 0.9961, 0.998, 0.0004], ["Si", 0.1629, 0.3307, 0.0003], ["Si", 0.3298, 0.6629, 0.0027], ["Si", 0.3298, 0.1645, 0.9998], ["Si", 0.4981, 0.5015, 0.0015], ["Si", 0.6636, 0.8332, 0.9994], ["Si", 0.4999, 0.0023, 0.9994], ["Si", 0.6617, 0.3362, 0.9985], ["Si", 0.8319, 0.6621, 0.9968], ["Si", 0.8333, 0.1672, 0.9995], ["C", 0.1656, 0.6671, 0.0146], ["C", 0.3334, 0.0007, 0.0139], ["C", 0.1634, 0.1646, 0.014], ["C", 0.3303, 0.4964, 0.0146], ["C", 0.4977, 0.8332, 0.0139], ["C", 0.4966, 0.3333, 0.0137], ["C", 0.6687, 0.6676, 0.013], ["C", 0.83, 0.9988, 0.0138], ["C", 0.6669, 0.1704, 0.0124], ["C", 0.8315, 0.4988, 0.0128], ["C", 0.9986, 0.8306, 0.0117], ["C", 0.9991, 0.3349, 0.0137], ["Si", 0.1665, 0.667, 0.0559], ["Si", 0.3333, 0.9999, 0.0554], ["Si", 0.166, 0.1662, 0.0556], ["Si", 0.3324, 0.4986, 0.0561], ["Si", 0.4997, 0.8337, 0.0556], ["Si", 0.4996, 0.3331, 0.0555], ["Si", 0.6681, 0.6671, 0.0551], ["Si", 0.8325, 0.9996, 0.0554], ["Si", 0.667, 0.168, 0.0549], ["Si", 0.8327, 0.4996, 0.055], ["Si", 0.9993, 0.8323, 0.0547], ["Si", 0.9997, 0.3336, 0.0554], ["C", 0.1667, 0.5, 0.0694], ["C", 0.3333, 0.8333, 0.0694], ["C", 0.1667, 1.0, 0.0694], ["C", 0.3333, 0.3333, 0.0694], ["C", 0.5, 0.6667, 0.0694], ["C", 0.5, 0.1667, 0.0694], ["C", 0.6667, 0.5, 0.0694], ["C", 0.8333, 0.8333, 0.0694], ["C", 0.6667, 1.0, 0.0694], ["C", 0.8333, 0.3333, 0.0694], ["C", 0.0, 0.6667, 0.0694], ["C", 0.0, 0.1667, 0.0694], ["Si", 0.1667, 0.5, 0.1113], ["Si", 0.3333, 0.8333, 0.1113], ["Si", 0.1667, 1.0, 0.1113], ["Si", 0.3333, 0.3333, 0.1113], ["Si", 0.5, 0.6667, 0.1113], ["Si", 0.5, 0.1667, 0.1113], ["Si", 0.6667, 0.5, 0.1113], ["Si", 0.8333, 0.8333, 0.1113], ["Si", 0.6667, 1.0, 0.1113], ["Si", 0.8333, 0.3333, 0.1113], ["Si", 0.0, 0.6667, 0.1113], ["Si", 0.0, 0.1667, 0.1113], ["C", 0.1667, 0.6667, 0.1252], ["C", 0.3333, 0.0, 0.1252], ["C", 0.1667, 0.1667, 0.1252], ["C", 0.3333, 0.5, 0.1252], ["C", 0.5, 0.8333, 0.1252], ["C", 0.5, 0.3333, 0.1252], ["C", 0.6667, 0.6667, 0.1252], ["C", 0.8333, 0.0, 0.1252], ["C", 0.6667, 0.1667, 0.1252], ["C", 0.8333, 0.5, 0.1252], ["C", 0.0, 0.8333, 0.1252], ["C", 0.0, 0.3333, 0.1252], ["Si", 0.1667, 0.6667, 0.167], ["Si", 0.3333, 0.0, 0.167], ["Si", 0.1667, 0.1667, 0.167], ["Si", 0.3333, 0.5, 0.167], ["Si", 0.5, 0.8333, 0.167], ["Si", 0.5, 0.3333, 0.167], ["Si", 0.6667, 0.6667, 0.167], ["Si", 0.8333, 0.0, 0.167], ["Si", 0.6667, 0.1667, 0.167], ["Si", 0.8333, 0.5, 0.167], ["Si", 0.0, 0.8333, 0.167], ["Si", 0.0, 0.3333, 0.167], ["C", 1.0, 0.5, 0.1808], ["C", 0.1667, 0.8333, 0.1808], ["C", 0.0, 0.0, 0.1808], ["C", 0.1667, 0.3333, 0.1808], ["C", 0.3333, 0.6667, 0.1808], ["C", 0.3333, 0.1667, 0.1808], ["C", 0.5, 0.5, 0.1808], ["C", 0.6667, 0.8333, 0.1808], ["C", 0.5, 1.0, 0.1808], ["C", 0.6667, 0.3333, 0.1808], ["C", 0.8333, 0.6667, 0.1808], ["C", 0.8333, 0.1667, 0.1808], ["Si", 1.0, 0.5, 0.2226], ["Si", 0.1667, 0.8333, 0.2226], ["Si", 0.0, 0.0, 0.2226], ["Si", 0.1667, 0.3333, 0.2226], ["Si", 0.3333, 0.6667, 0.2226], ["Si", 0.3333, 0.1667, 0.2226], ["Si", 0.5, 0.5, 0.2226], ["Si", 0.6667, 0.8333, 0.2226], ["Si", 0.5, 1.0, 0.2226], ["Si", 0.6667, 0.3333, 0.2226], ["Si", 0.8333, 0.6667, 0.2226], ["Si", 0.8333, 0.1667, 0.2226], ["C", 0.1667, 0.6667, 0.2366], ["C", 0.3333, 0.0, 0.2366], ["C", 0.1667, 0.1667, 0.2366], ["C", 0.3333, 0.5, 0.2366], ["C", 0.5, 0.8333, 0.2366], ["C", 0.5, 0.3333, 0.2366], ["C", 0.6667, 0.6667, 0.2366], ["C", 0.8333, 0.0, 0.2366], ["C", 0.6667, 0.1667, 0.2366], ["C", 0.8333, 0.5, 0.2366], ["C", 0.0, 0.8333, 0.2366], ["C", 0.0, 0.3333, 0.2366], ["H", 0.1667, 0.6667, 0.2602], ["H", 0.3333, 0.0, 0.2602], ["H", 0.1667, 0.1667, 0.2602], ["H", 0.3333, 0.5, 0.2602], ["H", 0.5, 0.8333, 0.2602], ["H", 0.5, 0.3333, 0.2602], ["H", 0.6667, 0.6667, 0.2602], ["H", 0.8333, 0.0, 0.2602], ["H", 0.6667, 0.1667, 0.2602], ["H", 0.8333, 0.5, 0.2602], ["H", 0.0, 0.8333, 0.2602], ["H", 0.0, 0.3333, 0.2602], ["Ga", 0.8945, 0.3601, 0.7706], ["Ga", 0.0032, 0.6717, 0.6673], ["Ga", 0.1143, 0.5847, 0.8755], ["O", 0.3277, 0.1629, 0.9646], ["O", 0.9902, 0.0049, 0.9637], ["Ga", 0.3389, 0.3705, 0.6722], ["Nb", 0.2219, 0.165, 0.8287], ["O", 0.7493, 0.5413, 0.904], ["Ga", 0.1626, 0.0045, 0.6673], ["O", 0.9766, 0.402, 0.8637], ["O", 0.3342, 0.1454, 0.7428], ["O", 0.3286, 0.9976, 0.6883], ["O", 0.4537, 0.5761, 0.7999], ["O", 0.2998, 0.6168, 0.8671], ["Nb", 0.8055, 0.2321, 0.8867], ["O", 0.0166, 0.5251, 0.9638], ["O", 0.1727, 0.695, 0.6891], ["O", 0.6898, 0.8323, 0.6423], ["O", 0.7145, 0.0156, 0.7387], ["O", 0.6027, 0.9191, 0.7926], ["O", 0.5136, 0.0153, 0.964], ["Nb", 0.6943, 0.4909, 0.8576], ["O", 0.6104, 0.0781, 0.896], ["O", 0.5516, 0.7835, 0.845], ["O", 0.9922, 0.3187, 0.6931], ["O", 0.007, 0.5019, 0.7404], ["O", 0.3278, 0.1499, 0.6423], ["O", 0.4985, 0.5185, 0.9649], ["O", 0.8646, 0.657, 0.8485], ["O", 0.167, 0.1646, 0.6908], ["O", 0.7351, 0.3726, 0.7557], ["Ga", 0.1544, 0.4493, 0.7184], ["Ga", 0.6549, 0.4981, 0.666], ["O", 0.9871, 0.5054, 0.643], ["Nb", 0.1805, 0.6987, 0.7694], ["O", 0.3145, 0.4933, 0.6957], ["Ga", 0.5376, 0.8731, 0.7528], ["Ga", 0.6228, 0.0679, 0.8178], ["O", 0.7878, 0.1662, 0.841], ["Ga", 0.8451, 0.0205, 0.7684], ["O", 0.1208, 0.8206, 0.7439], ["Ga", 0.2955, 0.9718, 0.7302], ["O", 0.5343, 0.6233, 0.9126], ["O", 0.4955, 0.3349, 0.6848], ["Ga", 0.4672, 0.1182, 0.872], ["O", 0.3421, 0.1843, 0.8591], ["Ga", 0.9565, 0.8226, 0.7655], ["O", 0.569, 0.1681, 0.7921], ["O", 0.8377, 0.5015, 0.6883], ["O", 0.3526, 0.253, 0.7973], ["Ga", 0.8193, 0.8307, 0.6701], ["O", 0.1985, 0.3399, 0.7475], ["O", 0.1697, 0.8322, 0.6417], ["Ga", 0.503, 0.1729, 0.6687], ["Ga", 0.6083, 0.753, 0.8066], ["Ga", 0.3605, 0.7843, 0.8415], ["O", 0.0764, 0.6345, 0.912], ["Ga", 0.0388, 0.7729, 0.8301], ["O", 0.6526, 0.8297, 0.9634], ["Ga", 0.478, 0.9844, 0.926], ["O", 0.6477, 0.3611, 0.962], ["O", 0.5224, 0.4526, 0.7508], ["O", 0.1664, 0.749, 0.8529], ["O", 0.5412, 0.517, 0.8595], ["O", 0.8372, 0.3593, 0.916], ["Ga", 0.4813, 0.6396, 0.8743], ["Ga", 0.3014, 0.1521, 0.9256], ["Ga", 0.8998, 0.541, 0.934], ["O", 0.4649, 0.3272, 0.9141], ["O", 0.4964, 0.4913, 0.6421], ["Ga", 0.9752, 0.3087, 0.8257], ["O", 0.32, 0.6423, 0.9662], ["Nb", 0.0071, 0.1584, 0.9404], ["O", 0.6803, 0.6551, 0.6899], ["O", 0.6743, 0.1848, 0.6873], ["O", 0.6669, 0.3359, 0.6423], ["Ga", 0.4911, 0.7092, 0.9429], ["O", 0.011, 0.4634, 0.8013], ["O", 0.8503, 0.007, 0.6873], ["O", 0.1493, 0.3169, 0.9635], ["O", 0.3548, 0.0339, 0.9065], ["O", 0.0136, 0.7184, 0.791], ["O", 0.8228, 0.6387, 0.9597], ["O", 0.3702, 0.8755, 0.7506], ["O", 0.0131, 0.0149, 0.6419], ["Nb", 0.3472, 0.8157, 0.6706], ["O", 0.4595, 0.989, 0.8427], ["Ga", 0.3806, 0.513, 0.7631], ["O", 0.8229, 0.6709, 0.7412], ["Ga", 0.6964, 0.0287, 0.698], ["O", 0.1425, 0.1549, 0.9141], ["O", 0.0089, 0.0163, 0.7528], ["Ga", 0.8492, 0.5212, 0.7293], ["O", 0.6481, 0.2962, 0.8655], ["O", 0.1017, 0.9675, 0.8239], ["O", 0.1842, 0.8326, 0.9633], ["O", 0.1742, 0.3199, 0.6434], ["O", 0.6501, 0.4394, 0.813], ["Ga", 0.208, 0.699, 0.9431], ["Ga", 0.6375, 0.6254, 0.7296], ["O", 0.8585, 0.1916, 0.643], ["Nb", 0.5492, 0.3251, 0.7819], ["O", 0.8254, 0.6528, 0.6419], ["Ga", 0.0083, 0.1769, 0.669], ["O", 0.9964, 0.8354, 0.6826], ["O", 0.8542, 0.1674, 0.9637], ["O", 0.2579, 0.5917, 0.7511], ["O", 0.2881, 0.7462, 0.8024], ["O", 0.5048, 0.8707, 0.6951], ["O", 0.8963, 0.1417, 0.9042], ["O", 0.3424, 0.6884, 0.6412], ["O", 0.1117, 0.2533, 0.8327], ["O", 0.4818, 0.9996, 0.6428], ["Ga", 0.18, 0.1691, 0.735], ["O", 0.3922, 0.7875, 0.9207], ["Ga", 0.8519, 0.3386, 0.6695], ["Nb", 0.6018, 0.4763, 0.9345], ["O", 0.8, 0.8432, 0.7876], ["O", 0.5375, 0.7046, 0.7454], ["O", 0.8868, 0.1941, 0.7847]]}, "definitions": "The barrier for holes is the channel's valence edge less the insulator's, and that for electrons is the insulator's conduction edge less the channel's. By our own rule, the glass's valence edge passes over one filled level for every 20 anions, which in oxides usually puts it 0.2 to 0.7 eV under the highest, and with nitrogen can put it further. Its conduction edge passes over up to as many empty levels that are spread over fewer than ten atoms.", "run_times": ["r²SCAN and HSE06 on the channel's crystal (8 atoms): 8 s on 16 vCPUs (Intel Xeon).", "melt, quench and vibrations of the glass with PET-MAD, 6 runs (119 atoms): 2,538 to 2,994 s each on 4 vCPUs (AMD EPYC).", "r²SCAN relaxation of the glass in the DFT code, 6 runs (119 atoms): 226 to 784 s each on 16 vCPUs (AMD EPYC).", "levels of the glass in the DFT code, once with HSE06 and twice with dielectric-dependent PBE0, 6 runs (119 atoms): 378 to 863 s each on 16 vCPUs (AMD EPYC, Intel Xeon).", "melt and quench of the insulator on the channel with PET-MAD, 10 runs (288 atoms): 868 to 2,903 s each on 16 vCPUs (AMD EPYC, Intel Xeon).", "r²SCAN relaxation of the stack in the DFT code, 10 runs (384 atoms): 240 to 805 s each on 16 vCPUs (AMD EPYC, Intel Xeon)."]}